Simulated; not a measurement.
{"formula": "CuCr2S4", "space_group": "Fd-3m", "property": "electric field gradients and quadrupole couplings", "method": {"name": "r²SCAN", "program": "dft", "known_error": "In our tests on 74 crystals, none a known magnet or with a U, 83 quadrupole couplings lay typically 10% from the measured ones, but small ones can be far off, and in four salts with nearly degenerate d orbitals Fe's Mössbauer splittings were mostly 1.6 to 3 times too large."}, "notes": ["The gradients are for atoms at rest. Vzz is the tensor's principal value of largest size. A coupling is the size of eQVzz/h, for the isotope's tabulated quadrupole moment Q (Stone, IAEA, INDC(NDS)-0833, 2021).", "The gradients are those of the magnetic state, whose order, uneven filling of the orbitals or slight distortion can give a site a gradient or an asymmetry that the structure's symmetry forbids. Where it makes a site's atoms differ, the largest is given. An NQR line leaves out the hyperfine field of that order, which would split it.", "The remaining notes are on the crystal's structure and ground state.", "Without a U, r²SCAN can turn an insulating sulfide or selenide with moments into a metal, as r²SCAN did GaV₄S₈ in our tests, though most such metals had no gap in HSE06 either.", "r²SCAN can give a metal moments that are too large, or that the real one lacks, and can choose the wrong order."], "caution": "Some of these results are doubtful; see the notes after them.", "structure": {"origin_choice": 2, "cell": {"a": 9.836}, "sites": [["Cu", "8a", 0.125, 0.125, 0.125], ["Cr", "16d", 0.5, 0.5, 0.5], ["S", "32e", 0.2573, 0.2573, 0.2573]], "relaxed_in": "r²SCAN", "starting_structure": "a measured one from the Crystallography Open Database"}, "values": {"sites": {"Cu": {"Vzz_1e21_V_per_m2": 0.0}, "Cr": {"Vzz_1e21_V_per_m2": -0.52, "asymmetry": 0.0, "isotope": "53Cr", "quadrupole_coupling_size_MHz": 1.89, "highest_NQR_line_MHz": 0.946}, "S": {"Vzz_1e21_V_per_m2": 1.03, "asymmetry": 0.0, "Vzz_axis": "along ⟨111⟩ (towards a neighbouring Cu)", "isotope": "33S", "quadrupole_coupling_size_MHz": 1.72, "highest_NQR_line_MHz": 0.862}}}, "ground_state": {"method": "r²SCAN", "program": "dft", "energy_above_hull_meV_per_atom": 0, "magnetic_order": "ferromagnetic"}, "notes_on_the_results": {"notes": ["By Löwdin's projections, S's p orbital along the axis of Vzz holds 1.58 electrons, and the two across it 1.56 each on average. These counts move charge from anions to cations, so they compare only between sites with like neighbours, and to about 0.03 electron. So small an imbalance says little about the gradient.", "At Cr, a coarser mesh of k-points may change the gradient by up to a quarter, or by 0.04 × 10²¹ V/m² where it is small."]}, "run_times": {"this_property": ["r²SCAN single point with electric field gradients (14 atoms, 9×9×9 k-mesh, spin-polarised): 13 s on 16 vCPUs (AMD EPYC).", "r²SCAN single point with electric field gradients (14 atoms, 7×7×7 k-mesh, spin-polarised): 44 s on 4 vCPUs (Intel Xeon).", "r²SCAN single point (14 atoms, 7×7×7 k-mesh, spin-polarised): 49 s on 4 vCPUs (Intel Xeon).", "Together these used 9.7 vCPU-minutes."]}}